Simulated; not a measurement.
{"formula": "ScMg2In", "space_group": "Amm2", "property": "electric field gradients and quadrupole couplings", "method": {"name": "r²SCAN", "program": "dft", "known_error": "In our tests on 74 crystals, 83 quadrupole couplings of various elements lay typically 10% from the measured ones, and within 25% four times in five, though small ones can be far off."}, "notes": ["The gradients are for atoms at rest. Vzz is the tensor's principal value of largest size. A coupling is the size of eQVzz/h, for the isotope's tabulated quadrupole moment Q (Stone, IAEA, INDC(NDS)-0833, 2021). A site's number counts its element's sites in the structure's order.", "Spin–orbit coupling is left out, which can move the gradients at and beside In. In our tests it moved some heavy elements' by next to nothing, and Bi's in Bi₂Se₃ by over half."], "caution": "Some of these results are doubtful; see the notes after them.", "structure": {"cell": {"a": 4.74, "b": 7.88, "c": 9.547}, "sites": [["Sc", "4d", 0, 0.2309, 0], ["Mg", "2a", 0, 0, 0.2616], ["Mg", "2b", 0.5, 0, 0.4942], ["Mg", "4e", 0.5, 0.231, 0.7605], ["In", "2a", 0, 0, 0.7292], ["In", "2b", 0.5, 0, 0.032]], "relaxed_in": "r²SCAN", "starting_structure": "a calculated one from the Open Quantum Materials Database"}, "values": {"sites": {"Sc": {"Vzz_1e21_V_per_m2": -1.69, "asymmetry": 0.34, "isotope": "45Sc", "quadrupole_coupling_size_MHz": 8.98, "highest_NQR_line_MHz": 1.9}, "Mg1": {"Vzz_1e21_V_per_m2": -1.11, "asymmetry": 0.07, "isotope": "25Mg", "quadrupole_coupling_size_MHz": 5.33, "highest_NQR_line_MHz": 1.6}, "Mg2": {"Vzz_1e21_V_per_m2": -0.42, "asymmetry": 0.49, "isotope": "25Mg", "quadrupole_coupling_size_MHz": 2.01, "highest_NQR_line_MHz": 0.58}, "Mg3": {"Vzz_1e21_V_per_m2": 1.13, "asymmetry": 0.02, "isotope": "25Mg", "quadrupole_coupling_size_MHz": 5.43, "highest_NQR_line_MHz": 1.63}, "In1": {"Vzz_1e21_V_per_m2": 4.35, "asymmetry": 0.6, "Vzz_axis": "along a", "isotope": "115In", "quadrupole_coupling_size_MHz": 81.1, "highest_NQR_line_MHz": 13.1}, "In2": {"Vzz_1e21_V_per_m2": 12.9, "asymmetry": 0.95, "Vzz_axis": "along c", "isotope": "115In", "quadrupole_coupling_size_MHz": 242, "highest_NQR_line_MHz": 37.1}}}, "ground_state": {"method": "r²SCAN", "program": "dft", "energy_above_hull_meV_per_atom": 29, "magnetic_order": "none"}, "notes_on_the_results": {"notes": ["By Löwdin's projections, In1's p orbital along the axis of Vzz holds 1.12 electrons, and the two across it 1.11 each on average; In2's p orbital along the axis of Vzz holds 0.97 electrons, and the two across it 1.13 each on average. These counts move charge from anions to cations, so they compare only between sites with like neighbours, and to about 0.03 electron. In our tests an imbalance of under 0.2 electron followed the gradient poorly.", "At Sc, Mg1, Mg2 and Mg3, a coarser mesh of k-points may change the gradient by up to a quarter, or by 0.04 × 10²¹ V/m² where it is small.", "Where the asymmetry is near 1, Vzz's sign and axis say little.", "The remaining notes are on the crystal's structure and ground state.", "The crystal's relaxation moved far from the starting structure.", "The crystal lies 29 meV per atom above another structure of this formula, one from Alexandria in space group P4/mmm."]}, "run_times": {"this_property": ["r²SCAN single point with electric field gradients, 2 runs (8 atoms): 24 s (1,024 k-points) and 51 s (2,178 k-points) on 16 vCPUs (Intel Xeon).", "r²SCAN single point (8 atoms, 512 k-points): 67 s on 4 vCPUs (Intel Xeon).", "Together these used 24 vCPU-minutes."]}}